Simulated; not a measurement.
{"formula": "Ca2In2O5", "space_group": "Ima2", "property": "electric field gradients and quadrupole couplings", "method": {"name": "r²SCAN", "program": "dft", "known_error": "In our tests on 74 crystals, 83 quadrupole couplings of various elements lay typically 10% from the measured ones, and within 25% four times in five, though small ones can be far off."}, "notes": ["The gradients are for atoms at rest. Vzz is the tensor's principal value of largest size. A coupling is the size of eQVzz/h, for the isotope's tabulated quadrupole moment Q (Stone, IAEA, INDC(NDS)-0833, 2021). A site's number counts its element's sites in the structure's order.", "Spin–orbit coupling is left out, which can move the gradients at and beside In. In our tests it moved some heavy elements' by next to nothing, and Bi's in Bi₂Se₃ by over half.", "The remaining notes are on the crystal's structure and ground state.", "The gap of an oxide of Zn, Cd, In or tetravalent Sn in r²SCAN is often half the real one."], "caution": "Some of these results are doubtful; see the notes after them.", "structure": {"cell": {"a": 15.039, "b": 5.889, "c": 5.76}, "sites": [["Ca", "8c", 0.1103, 0.0164, 0], ["In", "4a", 0, 0, 0.4731], ["In", "4b", 0.25, 0.547, 0.0196], ["O", "4b", 0.25, 0.619, 0.38], ["O", "8c", 0.0335, 0.7393, 0.2292], ["O", "8c", 0.1395, 0.1137, 0.4018]], "relaxed_in": "r²SCAN", "starting_structure": "a guess, made by putting other elements into another crystal's structure, and relaxing or resizing it with learned potentials"}, "values": {"sites": {"Ca": {"Vzz_1e21_V_per_m2": -3.95, "asymmetry": 0.83, "isotope": "43Ca", "quadrupole_coupling_size_MHz": 3.9, "highest_NQR_line_MHz": 0.774}, "In1": {"Vzz_1e21_V_per_m2": 10.1, "asymmetry": 0.34, "Vzz_axis": "towards a neighbouring O", "isotope": "115In", "quadrupole_coupling_size_MHz": 189, "highest_NQR_line_MHz": 31.3}, "In2": {"Vzz_1e21_V_per_m2": 10.3, "asymmetry": 0.74, "Vzz_axis": "at 88° to its shortest bond (to O)", "isotope": "115In", "quadrupole_coupling_size_MHz": 192, "highest_NQR_line_MHz": 30.6}, "O1": {"Vzz_1e21_V_per_m2": 7.46, "asymmetry": 0.58, "isotope": "17O", "quadrupole_coupling_size_MHz": 4.62, "highest_NQR_line_MHz": 1.31}, "O2": {"Vzz_1e21_V_per_m2": 5.26, "asymmetry": 0.36, "isotope": "17O", "quadrupole_coupling_size_MHz": 3.26, "highest_NQR_line_MHz": 0.954}, "O3": {"Vzz_1e21_V_per_m2": 7.05, "asymmetry": 0.5, "isotope": "17O", "quadrupole_coupling_size_MHz": 4.36, "highest_NQR_line_MHz": 1.25}}}, "ground_state": {"method": "r²SCAN", "program": "dft", "energy_above_hull_meV_per_atom": 101, "magnetic_order": "none"}, "notes_on_the_results": {"notes": ["By Löwdin's projections, In1's p orbital along the axis of Vzz holds 0.41 electrons, and the two across it 0.43 each on average; In2's p orbital along the axis of Vzz holds 0.39 electrons, and the two across it 0.41 each on average. These counts move charge from anions to cations, so they compare only between sites with like neighbours, and to about 0.03 electron. In our tests an imbalance of under 0.2 electron followed the gradient poorly.", "Where the asymmetry is near 1, Vzz's sign and axis say little.", "The remaining notes are on the crystal's structure and ground state.", "Another structure of this formula, one from the Materials Project in space group Pnma, lies 31 meV per atom below the crystal."]}, "run_times": {"this_property": ["r²SCAN single point with electric field gradients (18 atoms, 147 k-points): 25 s on 4 vCPUs (AMD EPYC).", "r²SCAN single point (18 atoms, 147 k-points): 34 s on 4 vCPUs (AMD EPYC).", "Together these used 3.9 vCPU-minutes."]}}